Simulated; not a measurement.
{"formula": "MgCoF5", "space_group": "P2_1/c", "property": "orbital make-up of the electronic states", "method": {"name": "r²SCAN+U (U = 2.3 eV on Co), with Löwdin's projections of the states", "program": "our DFT code", "known_error": "In our tests on eleven compounds of Cr to Ni, VASP's U, which acts on other orbitals than our DFT code's, gave the d states 1 to 9 points more of the valence edge, in one made the lowest empty state another band's, and moved the d states' centre up by up to 0.4 eV and the anion's p down by up to 0.6 in the five where those were compared, while another choice of orbitals often changes a share by 10 to 60% of itself."}, "notes": ["Our DFT code projects the states on free atoms' orbitals, made orthogonal by Löwdin's method, and our own script averages over energy, so counts and shares are approximate.", "A shell's centre is the mean energy of the middle 80% of its filled states, over all its element's atoms, and its marks are the means around their 10% and 90% points. Its count includes its share of the bonds, so a formally empty shell has one too.", "What a shell has below the lowest energy that is counted, as in the 2s bands of N, O and F, is left out, so its count can be short.", "Energies are from the valence-band top, and states are counted down to −12 eV. A shell may have gaps between its marks, so its centre is a mean and needn't be a level. Weight in a distant band can pull a mark far out, and the centre too.", "The U lowers the filled states of the shell that it acts on and raises the empty ones, so these figures depend on its size.", "The shares of the highest filled and the lowest empty state are means over any states that are degenerate with them. Those within 0.3 eV can differ, since a flatter band nearby can outweigh that state.", "The rest of the states lies in shells that aren't named, such as most elements' outer s, or in no orbital, as between the atoms. Most metals' empty p shells aren't projected on, so their neighbours' counts and shares take in part of that weight.", "The remaining notes are on the crystal's structure and ground state.", "In our tests on five chlorides and bromides, the gap in r²SCAN with a U was up to 1.5 eV too narrow. We have tested no fluoride, whose gap may be several eV too narrow.", "r²SCAN+U can choose the wrong magnetic order, or give one to a crystal that really has none."], "caution": "The crystal's structure or ground state is in some doubt; see the notes after the results.", "structure": {"cell": {"a": 5.061, "b": 9.464, "c": 7.321, "beta": 109.31}, "sites": [["Mg", "4e", 0.0254, 0.0142, 0.2299], ["Co", "4e", 0.3943, 0.2416, 0.6234], ["F", "4e", 0.0882, 0.1172, 0.6021], ["F", "4e", 0.1412, 0.1081, 0.0081], ["F", "4e", 0.2938, 0.6405, 0.3378], ["F", "4e", 0.3284, 0.1769, 0.3557], ["F", "4e", 0.3641, 0.5967, 0.7704]], "relaxed_in": "r²SCAN+U (U = 2.3 eV on Co)", "starting_structure": "a calculated one from the Alexandria database"}, "values": {"filled_shells": {"Co 3d": {"electrons_per_atom": 6.6, "centre_eV": -4.33, "lower_mark_eV": -6.5, "upper_mark_eV": -0.5}, "F 2p": {"electrons_per_atom": 5.7, "centre_eV": -2.15, "lower_mark_eV": -4.4, "upper_mark_eV": -0.7}}, "shares_within_0.3_eV_of_the_valence_band_top_percent": {"F 2p": 63, "Co 3d": 35, "the rest": 1}, "shares_within_0.3_eV_of_the_conduction_band_bottom_percent": {"Co 3d": 86, "F 2p": 14, "the rest": 1}, "shares_of_the_highest_filled_state_percent": {"F 2p": 57, "Co 3d": 42, "the rest": 1}, "shares_of_the_lowest_empty_state_percent": {"Co 3d": 85, "F 2p": 14, "the rest": 1}}, "ground_state": {"method": "r²SCAN+U", "program": "our DFT code", "energy_above_hull_meV_per_atom": 48, "magnetic_order": "antiferromagnetic"}, "notes_on_the_results": {"notes": ["The remaining notes are on the crystal's structure and ground state.", "Another structure of this formula, one built by analogy with a form of ZnCoF₅, in space group P-1, lies 14 meV per atom below the crystal.", "The electrons with a U may settle in several states, and this is the lowest that a search found in this cell."]}, "run_times": {"this_property": ["Our DFT code, r²SCAN+U single point with density of states (28 atoms, 72 k-points, 576-point k-mesh for the density of states, spin-polarised): 4.8 min on 16 vCPUs (AMD EPYC)."]}}